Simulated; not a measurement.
{"formula": "MgHgSi2P4", "space_group": "I-4", "property": "orbital make-up of the electronic states", "method": {"name": "r²SCAN, with Löwdin's projections of the states", "program": "our DFT code", "known_error": "In our tests on 61 crystals, our DFT code and VASP agreed within 0.05 eV on a centre and 1 point on a share nine times in ten, but another choice of orbitals often changes a share by 10 to 60% of itself, and typically moves a centre by 0.1 eV, or by 0.3 for an early metal's d and 0.7 for a metal's p."}, "notes": ["Our DFT code projects the states on free atoms' orbitals, made orthogonal by Löwdin's method, and our own script averages over energy, so counts and shares are approximate.", "A shell's centre is the mean energy of the middle 80% of its filled states, over all its element's atoms, and its marks are the means around their 10% and 90% points. Its count includes its share of the bonds, so a formally empty shell has one too.", "Energies are from the valence-band top, and states are counted down to −17 eV. A shell may have gaps between its marks, so its centre is a mean and needn't be a level. Weight in a distant band can pull a mark far out, and the centre too.", "The shares of the highest filled and the lowest empty state are means over any states that are degenerate with them. Those within 0.3 eV can differ, since a flatter band nearby can outweigh that state.", "These states are calculated without spin–orbit coupling, which would split Hg 5d.", "The remaining notes are on the crystal's structure and ground state.", "The gap in r²SCAN is typically 20 to 30% too narrow, by our tests."], "caution": "Some of these results are doubtful; see the notes after them.", "structure": {"cell": {"a": 5.674, "c": 10.428}, "sites": [["Mg", "2a", 0, 0, 0], ["Hg", "2c", 0, 0.5, 0.25], ["Si", "2b", 0, 0, 0.5], ["Si", "2d", 0, 0.5, 0.75], ["P", "8g", 0.2064, 0.2533, 0.6231]], "relaxed_in": "r²SCAN", "starting_structure": "a calculated one from the Open Quantum Materials Database"}, "values": {"filled_shells": {"Hg 5d": {"electrons_per_atom": 9.9, "centre_eV": -6.71, "lower_mark_eV": -7.4, "upper_mark_eV": -5.4}, "Si 3p": {"electrons_per_atom": 2.4, "centre_eV": null, "lower_mark_eV": null, "upper_mark_eV": -1.9}, "P 3p": {"electrons_per_atom": 4.1, "centre_eV": -2.67, "lower_mark_eV": -6.6, "upper_mark_eV": -0.5}}, "shares_within_0.3_eV_of_the_valence_band_top_percent": {"P 3p": 85, "Hg 5d": 4, "Si 3p": 3, "the rest": 8}, "shares_within_0.3_eV_of_the_conduction_band_bottom_percent": {"Si 3p": 30, "P 3p": 17, "Hg 5d": 1, "the rest": 52}, "shares_of_the_highest_filled_state_percent": {"P 3p": 86, "Si 3p": 4, "Hg 5d": 3, "the rest": 8}, "shares_of_the_lowest_empty_state_percent": {"Si 3p": 32, "P 3p": 12, "Hg 5d": 1, "the rest": 55}}, "ground_state": {"method": "r²SCAN", "program": "our DFT code", "energy_above_hull_meV_per_atom": 0, "magnetic_order": "none"}, "notes_on_the_results": {"notes": ["Part of Si 3p lies far down, among the s bands, which pull its lower mark down to −10.8 eV, and can pull its centre too, which comes out at −5.38 eV, so neither is given as a value.", "The rest of the states lies in shells that aren't named, such as most elements' outer s, or in no orbital, as between the atoms. At the conduction-band bottom it is so large that the named shells are a poor description. Most metals' empty p shells aren't projected on, so their neighbours' counts and shares take in part of that weight."]}, "run_times": {"this_property": ["Our DFT code, r²SCAN single point with density of states (8 atoms, 5×5×5 k-mesh, 11×11×11 k-mesh for the density of states): 9 s on 16 vCPUs (AMD EPYC)."]}}